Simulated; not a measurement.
{"formula": "BaPtAuBiSb", "space_group": "P2_1/m", "property": "Mössbauer parameters", "of": {"nucleus": "121Sb"}, "method": {"name": "r²SCAN+rVV10", "program": "dft", "known_error": "In our tests its isomer shifts missed 16 measured ones by 0.5 mm/s on average, and its quadrupole couplings missed 83 measured ones of various elements, three of them Sb's, by 10% in the median."}, "notes": ["The parameters are for atoms at rest. Velocities are for the γ ray of 37.13 keV. The coupling is eQVzz, for the ground level's tabulated quadrupole moment Q of −543 mb (Stone, IAEA, INDC(NDS)-0833, 2021).", "The isomer shift is against InSb, from the density at the nucleus by a straight line that is fitted to the measured shifts of 16 sites. In our tests that line put InSb itself at +0.47 mm/s, and not at zero. How well it ranks similar crystals hasn't been tested.", "Spin–orbit coupling is left out, which can move the gradients at and beside Pt, Au, Bi and Sb. In our tests it moved some heavy elements' by next to nothing, and Bi's in Bi₂Se₃ by over half."], "values": {"sites": {"Sb": {"isomer_shift_mm_per_s": 0.4, "quadrupole_coupling_mm_per_s": 1.38, "Vzz_1e21_V_per_m2": -3.15, "asymmetry": 0.02, "Vzz_axis": "along c (towards a neighbouring Pt)"}}}, "structure": {"cell": {"a": 4.904, "b": 4.895, "c": 10.82, "beta": 90.17}, "sites": [["Ba", "2e", 0.2486, 0.25, 0.2392], ["Pt", "2e", 0.2503, 0.25, 0.6263], ["Au", "2e", 0.7579, 0.25, -0.0002], ["Bi", "2e", 0.7498, 0.25, 0.5003], ["Sb", "2e", 0.2567, 0.25, 0.8673]], "relaxed_in": "r²SCAN+rVV10", "starting_structure": "a calculated one from the Open Quantum Materials Database"}, "ground_state": {"method": "r²SCAN+rVV10", "program": "dft", "energy_above_hull_meV_per_atom": 8, "magnetic_order": "none"}, "notes_on_the_results": {"notes": ["By Löwdin's projections, Sb's valence shell holds 1.63 s and 3.63 p electrons, of which the p orbital along the axis of Vzz holds 1.20 electrons, and the two across it 1.22 each on average. These counts move charge from anions to cations, so they compare only between sites with like neighbours, and to about 0.03 electron. In our tests an imbalance of under 0.2 electron followed the gradient poorly. In a few test crystals an s electron was worth about −19 mm/s of shift, and a p electron +1.", "The remaining notes are on the crystal's structure and ground state.", "The crystal's structure is within 0.1 Å of space group P4/nmm."]}, "run_times": {"this_property": ["r²SCAN+rVV10 single point with electric field gradients, 2 runs (10 atoms): 28 s (726 k-points) and 46 s (1,560 k-points) on 16 vCPUs (AMD EPYC).", "r²SCAN+rVV10 single point (10 atoms, 360 k-points): 26 s on 16 vCPUs (AMD EPYC).", "Together these used 27 vCPU-minutes."]}}